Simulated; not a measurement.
{"material": "amorphous Hf₆₄Si₂₂Zr₁₄ oxide", "nominal_atomic_percent": {"Hf": 21.33, "O": 66.67, "Si": 7.33, "Zr": 4.67}, "how_its_cells_were_made": "The learned potential PET-MAD-S 1.6 cooled 6 melts of about 100 atoms (starting temperature 4100 to 4500 K) at 90 to 99 K/ps, with its pressure corrected to DFT's, to 45% of their starting temperature, and then to 300 K in a few ps. VASP, in r²SCAN+rVV10 without spin, then relaxed each glass's atoms and volume at 0 K. Springs kept the hot anions from pairing. So fast a quench leaves more disorder than a real glass has, and the composition may really crystallise or unmix.", "cell": "Number 6 of 6. One cell's values scatter about the glass's.", "atoms_in_the_cell": {"Hf": 21, "O": 66, "Si": 7, "Zr": 5}, "structure": {"method": "A learned potential's quench, last relaxed in r²SCAN+rVV10 by our DFT code.", "cubic_cell_side_angstrom": 10.807, "positions_angstrom": {"Hf": [[3.53, 3.02, 7.13], [0.67, 3.79, 4.43], [5.62, 5.24, 8.64], [7.93, 7.73, 8.67], [1.24, 0.75, 7.6], [0.2, 8.77, 8.58], [0.8, 9.35, 3.81], [1.91, 8.24, 0.97], [8.3, 9.58, 0.47], [10.46, 6.64, 5.78], [3.01, 0.85, 2.42], [6.01, 10.29, 3.32], [6.25, 0.27, 8.09], [3.7, 2.3, 10.38], [5.29, 9.88, 10.79], [3.45, 6.09, 5.7], [9.44, 7.0, 2.89], [8.78, 10.23, 5.79], [9.15, 1.45, 2.93], [0.52, 0.49, 0.33], [3.62, 3.76, 3.37]], "O": [[1.95, 6.38, 0.53], [7.25, 9.37, 4.69], [0.14, 8.13, 2.2], [1.65, 4.32, 2.59], [10.52, 4.66, 6.18], [2.5, 0.92, 0.39], [10.06, 2.53, 4.24], [8.2, 6.56, 4.54], [1.56, 6.89, 5.8], [2.0, 9.73, 8.03], [4.81, 7.45, 1.64], [8.48, 5.89, 9.19], [8.52, 3.11, 2.1], [4.98, 10.23, 6.23], [9.34, 8.73, 9.75], [4.4, 10.31, 1.84], [6.34, 6.94, 7.73], [8.05, 8.13, 1.92], [7.13, 3.95, 8.11], [6.32, 5.45, 2.93], [2.31, 2.24, 3.74], [2.54, 4.21, 5.34], [2.67, 1.87, 8.63], [4.9, 3.14, 4.72], [1.6, 4.4, 8.03], [2.08, 3.7, 0.04], [10.51, 4.51, 0.74], [3.47, 8.91, 10.57], [4.39, 4.88, 6.97], [6.76, 8.18, 10.47], [6.76, 10.41, 1.48], [5.12, 9.49, 8.67], [10.0, 10.7, 4.16], [7.29, 1.15, 3.89], [10.44, 10.17, 7.03], [0.65, 2.44, 6.64], [4.08, 3.89, 9.17], [3.99, 7.8, 6.63], [4.0, 6.51, 9.18], [2.59, 8.21, 2.91], [7.37, 4.18, 5.13], [4.04, 2.61, 1.73], [0.19, 0.89, 9.26], [10.6, 5.59, 3.87], [7.32, 10.57, 9.71], [0.78, 9.36, 10.55], [3.71, 6.02, 3.67], [5.36, 2.05, 7.2], [2.36, 9.98, 4.95], [7.49, 9.21, 7.22], [6.03, 5.34, 10.59], [9.51, 0.17, 1.27], [4.42, 0.57, 4.08], [2.96, 1.19, 6.28], [7.7, 0.92, 6.61], [8.27, 3.64, 10.47], [9.84, 3.67, 8.48], [5.72, 6.34, 5.29], [0.4, 2.19, 1.56], [1.36, 10.47, 2.23], [4.96, 8.52, 4.01], [5.09, 0.94, 9.92], [8.52, 5.7, 1.49], [10.08, 8.24, 4.62], [1.52, 7.26, 8.8], [9.74, 7.53, 7.46]], "Si": [[8.93, 4.19, 1.02], [4.06, 7.54, 3.06], [0.99, 3.68, 1.24], [0.23, 3.78, 7.44], [3.67, 0.01, 5.44], [6.9, 5.58, 4.44], [8.43, 4.28, 9.0]], "Zr": [[6.58, 6.55, 1.17], [6.6, 2.44, 5.51], [2.37, 5.47, 9.64], [3.43, 8.38, 8.54], [5.95, 8.26, 6.04]]}}, "density": {"method": "The volume that VASP's r²SCAN+rVV10 gave after the learned potential's quench.", "known_error": "It was 4% from the measured density (root mean square) in 45 oxide glasses and dense films.", "g_per_cm3": 7.18}, "thermal_conductivity": {"method": "Calculated by the harmonic theory of Allen and Feldman, in r²SCAN+rVV10 without spin, by our plane-wave PAW DFT code. That relaxed the cell's atoms again at its volume, to 0.003 eV/Å, and found its force constants by perturbation theory, at 500 eV and Γ. They were interpolated to 4×4×4 wavevectors, with the long-ranged forces of the Born charges. A mode's diffusivity sums its couplings to the others by the heat flux, and we gave that sum's delta function a Gaussian's standard deviation of 1.2 meV, which is four spacings of the lower half of the modes. The modes have Bose–Einstein statistics, and the structure is frozen at every temperature. Anharmonicity, the long free paths of sound waves, any electrons' heat and a film's interfaces are left out.", "known_error": "It usually reads low, and it failed its check on films. For about 55 bulk oxide glasses at room temperature, it gave a median 0.8 of the measured value, and 0.65 to 1.1 for eight in ten. About a quarter of those were measured as diffusivities, which we multiplied by our own heat capacities. For 19 oxide and nitride films the median was 0.8 too, but that range was 0.5 to 1.6, and it predicted the changes between one laboratory's films no better than assuming none. In–Zn and In–Ga–Zn oxides read 0.45 to 0.75, and no oxide of Hf or Zr could be checked. Other temperatures are nearly unchecked, and the cold values can be much lower still, as Si₃N₄'s was at 100 K.", "at_300_k_w_per_m_k": 0.787, "along_x_y_and_z_at_300_k_w_per_m_k": [0.767, 0.747, 0.848], "by_temperature_w_per_m_k": {"100 K": 0.398, "150 K": 0.543, "200 K": 0.651, "250 K": 0.73, "300 K": 0.787, "400 K": 0.861, "500 K": 0.904, "600 K": 0.93}}, "dielectric_response": {"method": "Perturbation theory in r²SCAN+rVV10 by our DFT code, on a shifted 2×2×2 mesh, with the ions' part from the harmonic modes at Γ. One soft mode can dominate that part in a cell.", "known_error": "These weren't themselves checked against measurements. In 356 oxide cells both constants were a median 2% above those of a method in VASP, whose static constant erred by about 25% against measured oxides. That one was 1.6 to 1.8 times too high for five of nine films with much La or Zr, and only 0.4 to 0.6 of the four highest measured constants, those of Nb₂O₅, SrTa₂O₆, LaLuO₃ and a bismuth borate.", "electronic_dielectric_constant": 3.88, "static_dielectric_constant": 18.0, "mean_born_charges_e": {"Hf": 5.0, "O": -2.35, "Si": 3.59, "Zr": 4.93}}, "run_times": ["r²SCAN+rVV10 relaxation, perturbation theory with a field and Allen–Feldman sums in our DFT code (99 atoms): 692 s on 16 vCPUs (AMD EPYC)."]}